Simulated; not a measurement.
{"formula": "SrSeO3", "space_group": "P2_1/c", "property": "point defect", "of": {"defect": "F on O's site", "site": ["O", "4e", 0.0966, 0.6584, 0.5973]}, "method": {"name": "HSE06 supercell at one k-point, with the atoms held where r²SCAN+rVV10 left them after a search in PBEsol, and corrected for its size", "program": "VASP 6.6.1, with our DFT code for the band gap and the permittivities, and pydefect 0.10.1 for the correction"}, "notes": ["Charges from +1 to −3 were calculated, in a supercell of 80 atoms whose images lie 11.4 Å apart. There, at one mean-value k-point, away from Γ, VASP relaxed 20 defect structures with PBEsol, and then, with r²SCAN+rVV10, the best at each charge that the defect held. A relaxation stops, often at its first step in the second functional, once it is predicted to gain under 4 meV more in the first or 8 meV in the second, and that gain is counted. One that runs out of steps may have up to 50 meV left. The size correction (after Kumagai and Oba) uses a static permittivity of 9.1 to 16.7 by axis. Of three sites it is on the one that is lowest at a charge of +1, by 0.20 and 0.28 eV in PBEsol. Its other charges were started only there, and on another site its levels may differ.", "VASP then ran HSE06 on six of the defect's structures and on the perfect cell, with the atoms held. Those are the states that were stable in r²SCAN or might become so, and the hybrid hasn't tested any other charge. The valence-band top is the perfect cell's highest level, moved by r²SCAN's step from its k-point to the true top, and the gap of 5.9 eV is HSE06's by our DFT code.", "A charge more negative than −1 would be unusual for this defect, and isn't counted. Its last electrons may be trapped on the host's atoms beside it.", "Only the nearest neighbours are listed, so longer bonds may be left out.", "The remaining notes are on the crystal's structure and ground state.", "The gap in r²SCAN+rVV10 is typically 20 to 30% too narrow, by our tests."], "caution": "Some of these results are doubtful; see the notes after them.", "values": {"host_band_gap_eV": 5.89, "stable_charges": [1, 0, -1], "further_charges_may_be_stable": true, "transition_levels": [{"charges": "+1/0", "above_valence_band_eV": 2.4, "below_conduction_band_eV": 3.49}, {"charges": "0/-1", "above_valence_band_eV": 3.04, "below_conduction_band_eV": 2.85}]}, "structure": {"cell": {"a": 5.706, "b": 6.486, "c": 8.132, "beta": 95.38}, "sites": [["Sr", "4e", 0.1454, 0.215, 0.1746], ["Se", "4e", 0.3424, 0.6927, 0.0823], ["O", "4e", 0.0966, 0.6584, 0.5973], ["O", "4e", 0.3539, -0.0628, 0.7657], ["O", "4e", 0.2296, 0.5087, 0.9479]], "relaxed_in": "r²SCAN+rVV10", "starting_structure": "a calculated one from the Alexandria database"}, "ground_state": {"method": "r²SCAN+rVV10", "program": "our DFT code", "energy_above_hull_meV_per_atom": 71, "magnetic_order": "none"}, "notes_on_the_results": {"notes": ["The study in r²SCAN has these doubts. At a charge of 0 the electron is loosely trapped. In our tests such ones came out up to 1.1 eV deeper than in HSE06, so that charge's energy and levels aren't settled. At a charge of −3, but for the move of the conduction-band bottom to HSE06's, electrons are bound hardly more deeply than in the perfect crystal, if at all, and may lie on the host. So that charge isn't counted. That charge may be the lowest in mid-gap, so the energy there isn't settled. Whether a charge more negative than −1 is stable isn't known, since that turns on an energy that this method can't give. The hybrid ran only on its structures, so a level beside a charge of −3 isn't settled here either.", "As the Fermi level rises through the gap, the defect's charge seems to go from +1 to 0, then −1, then −3. (+1/0) lies 2.40 eV above the valence-band top and 3.49 eV below the conduction-band bottom. (0/−1) lies 3.04 eV above the valence-band top and 2.85 eV below the conduction-band bottom. (−1/−3) isn't settled, and came out 3.99 eV above the valence-band top and 1.90 eV below the conduction-band bottom. It takes more than one electron at once (negative U), and there the charge −2 lies 0.71 eV higher.", "Counting from the valence-band top, the study from r²SCAN+rVV10's energies, in the same gap, has (+1/0) at 2.00 eV; (0/−1) unsettled at 3.35 eV; (−1/−3) at 3.92 eV. That study's energy at a charge of 0 isn't plain r²SCAN's, whose self-interaction tends to spread a carrier. The trapped electron's energy is taken from its orbital, as calculated in the same structure without that carrier. Not all of that study's levels are settled.", "At a charge of +1, it has 1 Se at 2.26 Å, 3 Sr at 2.46 to 2.50 Å and 1 O at 2.71 Å, where O had 1 Se at 1.72 Å, 3 Sr at 2.51 to 2.55 Å and 1 O at 2.76 Å. At a charge of 0, with one unpaired electron and 55% of the atoms' spin on one Se, it has 3 Sr at 2.32 to 2.42 Å, 1 Se at 2.65 Å and 2 O at 2.66 to 2.73 Å, where O had 1 Se at 1.72 Å, 3 Sr at 2.51 to 2.55 Å and 1 O at 2.76 Å, and lies 0.8 Å off the site, and one O atom has moved 1.3 Å towards the defect's site. At a charge of −1, it has 3 Sr at 2.28 to 2.40 Å and 2 O at 2.63 to 2.67 Å, where O had 1 Se at 1.72 Å, 3 Sr at 2.51 to 2.55 Å and 1 O at 2.76 Å (of which 1 Se is now 2.95 Å away), and lies 1.1 Å off the site. At a charge of −3, it has 3 Sr at 2.29 to 2.40 Å and 2 O at 2.56 to 2.62 Å, where O had 1 Se at 1.72 Å, 3 Sr at 2.51 to 2.55 Å and 1 O at 2.76 Å (of which 1 Se is now 3.03 Å away), and lies 1.5 Å off the site, and one O atom has moved 1.5 Å away from the defect's site.", "At a charge of −3, HSE06 leaves a force of 0.9 eV/Å, net of any in the perfect cell, on an atom, so that state might gain up to some tenths of an eV by relaxing. With self-interaction taken out, the study in r²SCAN traps an electron 3.89 eV from the conduction-band bottom, at a charge of 0. Methods can differ by half an eV or more on such a carrier, even on one structure.", "At a charge of −3 at least one starting structure didn't settle, or rearranged the whole cell, and is left out.", "HSE06 often makes so wide a gap too narrow, by a few tenths of an eV or, in the widest, by over 2 eV, so levels may lie further from one edge or both than is given, and one just inside the true gap may be missed.", "The remaining notes are on the crystal's structure and ground state.", "The crystal's relaxation moved far from the starting structure.", "The crystal's strongest bonds, judged by their lengths, formed layers before its relaxation, and now form a three-dimensional network.", "The crystal lies 71 meV per atom above another structure of this formula, a measured one (COD 2213989) in space group P2_1/m."], "on_the_method": {"known_error": "Twenty donors' levels were 0.13 eV from measured ones on average, but the eight deeper than 0.1 eV were 0.3 off and the worst 1.2."}}, "run_times": {"this_property": ["Our DFT code, r²SCAN single point (20 atoms, 36 k-points): 25 s on 4 vCPUs (Intel Xeon).", "Our DFT code, r²SCAN single point (20 atoms, 126 k-points): 17 s on 16 vCPUs (Intel Xeon).", "Our DFT code, r²SCAN single point with band energies (20 atoms, 36 k-points, bands at 94 k-points): 16 s on 16 vCPUs (Intel Xeon).", "Our DFT code, r²SCAN single point with band energies, 2 runs (20 atoms): 23 s (60 k-points, bands at 4 k-points) and 28 s (36 k-points, bands at 10 k-points) on 4 vCPUs (Intel Xeon).", "Our DFT code, HSE06 single point (20 atoms, 24 k-points): 51 s on 16 vCPUs (Intel Xeon).", "Our DFT code, r²SCAN DFPT Γ-point phonons, permittivity and Born charges with their ground state (20 atoms, 36 k-points, further k-points of its own for the field's response): 45 s on 16 vCPUs (Intel Xeon).", "pydefect, finite-size charge corrections, 31 runs: 1 to 3 s each on 4 vCPUs, summing to 64 s.", "Its runs, timed or not, include those on the perfect crystal, and the semilocal search for the defect's structures."]}}